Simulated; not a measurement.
{"formula": "Na2TlRhO4", "space_group": "P2/m", "property": "spin–orbit splittings at the band edges", "method": {"name": "r²SCAN with spin–orbit coupling", "program": "dft", "known_error": "In our tests on 11 semiconductors with no atom heavier than tellurium, r²SCAN's split-off energies were typically 5% under the measured ones (in Carrier and Wei, arXiv:cond-mat/0403409), while its gaps are usually too narrow, and its spin splittings have had only one test against measurement (Sakano et al., arXiv:1205.3005)."}, "notes": ["The bands, and so the gap, were made self-consistent with spin–orbit coupling, with no atom moved.", "The crystal has an inversion, which with time reversal keeps every level twofold, so no band's spins are split.", "Coordinates of k are in the reciprocal axes of the conventional cell."], "caution": "The crystal's structure or ground state is in some doubt; see the notes after the results.", "values": {"r²SCAN_gap_without_the_coupling_eV": 1.06, "r²SCAN_gap_with_the_coupling_eV": 1.06, "valence_top_at": "zone-boundary point k = (0.5, 0, −0.5)", "conduction_bottom_at": "Γ", "valence_spin_splitting_meV": 0, "valence_spin_splitting_coefficient_α_eV_Å": 0, "conduction_spin_splitting_meV": 0, "conduction_spin_splitting_coefficient_α_eV_Å": 0}, "structure": {"cell": {"a": 5.619, "b": 3.229, "c": 5.681, "beta": 109.8}, "sites": [["Na", "1a", 0, 0, 0], ["Na", "1f", 0, 0.5, 0.5], ["Tl", "1e", 0.5, 0.5, 0], ["Rh", "1g", 0.5, 0, 0.5], ["O", "2m", 0.2818, 0, 0.7305], ["O", "2n", 0.2963, 0.5, 0.2902]], "relaxed_in": "r²SCAN", "starting_structure": "a calculated one from the Alexandria database"}, "ground_state": {"method": "r²SCAN", "program": "dft", "energy_above_hull_meV_per_atom": 27, "magnetic_order": "none"}, "notes_on_the_results": {"notes": ["Without the coupling, neither edge is a threefold level that lies clear of the other bands, so no split-off energy is given.", "The remaining notes are on the crystal's structure and ground state.", "In our tests on compounds of Rh, Ir, Pd, Pt or Au with oxygen or a halogen, so narrow a gap in r²SCAN was typically 45 to 65% narrower than HSE06's, which may itself be too wide."]}, "run_times": {"this_property": ["r²SCAN+SOC single point with band energies (8 atoms, 96 k-points, with a search for the band edges over many further k-points): 10 s on 16 vCPUs (Intel Xeon)."]}}